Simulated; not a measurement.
{"material": "amorphous SiO₂/largely crystalline HfO₂ with an oxide layer of 50% Ag and 50% Sr, at 10.9×10¹⁴ cations/cm²", "family": "thinner and thicker dipole layers between amorphous silica and largely crystalline hafnia", "design": {"dopant": "Ag", "codopant": "Sr", "share": 50, "cations": 12}, "added_cations_1e14_per_cm2": {"Ag": 5.44, "Sr": 5.44}, "method": "Learned potentials made this structure. NEP89 quenched the two films, and PET-MAD relaxed them, and then, with every mass set to 25 u, melted the middle of the stack at 5000 K, held it at 3200 K for 4.5 ps, cooled it to 1400 K in 9 ps and then to 100 K, and relaxed it. r²SCAN at 500 eV (PAW, Γ point, dipole correction) then relaxed it for up to 12 steps, towards 0.12 eV/Å. Atoms tagged 0 stayed where the potentials put them, and those tagged 2 moved as one body. The undoped stacks' and crystalline oxides' values were calculated beforehand in the DFT code, with the same PAW files. A threshold shift is the vacuum step of a blank, which is the same stack with a layer of HfO₂, less this stack's. The blank's layer has as many cations as this one. What HSE06 adds to the blank is taken from a blank with eight. No cell was tested for whether bonds still join the silica to the hafnia.", "check_against_measurements": "At this dose the method failed its check. With La, Al and Y, mean shifts from the blank were 0.37 V off, where predicting no shift gives 0.29, though the three came out in the measured order. From the stack with no layer, which wasn't the check's zero, they were 0.20 V off. The measured values were interpolated or scaled from other doses, and the other elements and quantities are unchecked at this one. No measured shift was compared for Ag. Measured with Sr alone, in other stacks: the most negative of five caps of unknown dose (Kirsch et al., Applied Physics Letters, 2008), whose shifts were 0.25 to 0.6 V in size (Sivasubramani et al., VLSI Symposium 2007).", "limits": "There is no silicon channel, gate metal or fixed charge, and the layer was put at the interface by hand. The potentials have no explicit long-range electrostatics. PET-MAD's energies favour large dipoles more than r²SCAN's do, so it probably exaggerates differences between layers. The slab's free faces can set its gap. The melt's height is fixed by an assumed volume for each oxide, which the added thickness mostly repeats.", "note": "This is one small glass. Its step scatters from glass to glass by 0.6 to 1.2 V, depending on the layer, so only the mean of many is a prediction. A state's shares are as the DFT code divides it among the atoms, and another division would give other shares.", "zero_of_the_shifts": "The blank only adds HfO₂ to HfO₂, which should shift nothing, yet its vacuum step lies 0.41 ± 0.05 V from that of the stack with no layer, for an unknown cause. So the zero of these shifts is unsure by about that much, and those from the blank were mostly more negative than the measured ones.", "threshold_shift_of_all_cells_V": {"mean": -1.502, "standard_error": 0.084, "cells": 121, "mean_from_the_stack_with_no_layer": -1.075}, "r2SCAN": {"vacuum_step_hafnia_less_silica_eV": 0.614, "slab_gap_eV": 1.609, "highest_filled_state_shares": {"Si": 0.0, "O": 0.41, "Hf": 0.04, "Sr": 0.0, "Ag": 0.55}, "lowest_empty_state_shares": {"Si": 0.01, "O": 0.39, "Hf": 0.03, "Sr": 0.04, "Ag": 0.53}, "threshold_shift_V": -1.963, "largest_force_left_eV_per_angstrom": 0.193, "dopants": {"Ag": {"effective_coordination_number": 3.09, "oxygen_bond_angstrom": 2.282, "share_of_its_oxygens_on_Si": 0.24, "share_of_its_oxygens_on_Hf": 0.82}, "Sr": {"effective_coordination_number": 5.35, "oxygen_bond_angstrom": 2.542, "share_of_its_oxygens_on_Si": 0.27, "share_of_its_oxygens_on_Hf": 0.77}}, "Si_O_Si_bridges": 45, "oxygens_on_one_Si": 6, "O_O_bonds": 0}, "structure_from_the_learned_potentials": {"cell_angstrom": [10.5, 10.5, 30.0], "elements": "Si O Si Si Si O O O O Si O O Si O O O O O Si O O Si O O Si Si O Si O Si O O O O Si O O Si O Si O O O Si Si O Si Si Si O Si O O O Si O O O O O O O O Si O O O O O Si O O O Hf Hf Hf Hf Hf Hf O Hf O Hf O O O O O Hf Hf O O O O Hf O O O Hf O O O O O Hf O O O O Hf Hf Hf Hf O O O O O O O O Hf O Hf O O O Hf O O O O Hf O O O O Hf O Hf O O Hf O Sr Sr O O O Sr Sr O O Sr Ag Ag Sr Ag O O O Ag Ag O Ag", "tags": "111101100011101111100011001001100010010001111001001111000110010000110111121221211111212122211222211112121211212212112211112112211122112222221222111111111111111111111", "positions_angstrom": [[8.747, 8.568, 12.063], [9.26, 10.121, 12.011], [5.955, 7.691, 11.608], [2.262, 7.231, 9.514], [8.864, 7.868, 6.372], [10.341, 1.969, 11.838], [1.697, 5.958, 10.382], [5.533, 2.681, 6.709], [7.373, 4.471, 6.07], [2.384, 2.802, 8.925], [4.519, 8.241, 12.06], [9.293, 3.922, 10.376], [5.104, 4.874, 11.675], [10.433, 10.126, 8.6], [4.171, 9.979, 10.299], [8.785, 1.169, 9.832], [8.891, 8.091, 10.491], [3.35, 1.843, 9.792], [7.847, 7.443, 9.421], [9.747, 3.645, 5.421], [7.304, 3.575, 8.514], [9.928, 2.061, 5.801], [5.919, 6.169, 12.22], [2.622, 10.009, 12.629], [4.35, 5.27, 8.829], [6.373, 3.944, 7.22], [2.269, 8.378, 10.637], [0.784, 9.171, 7.588], [3.167, 4.187, 8.71], [2.028, 5.486, 11.942], [0.995, 4.188, 12.098], [6.188, 0.344, 5.691], [8.029, 0.079, 7.536], [1.421, 7.861, 8.274], [0.16, 3.349, 11.004], [2.064, 2.247, 7.462], [4.922, 0.519, 8.043], [6.201, 2.003, 12.001], [10.311, 8.581, 6.451], [8.949, 4.845, 6.202], [3.718, 6.763, 8.909], [9.465, 7.848, 13.263], [7.116, 8.496, 12.421], [8.532, 4.499, 9.066], [4.605, 0.831, 9.606], [1.906, 10.106, 6.905], [2.13, 1.106, 6.328], [9.034, 1.076, 11.418], [5.07, 1.144, 6.543], [5.334, 5.141, 7.561], [5.646, 2.037, 14.829], [5.645, 0.908, 16.047], [5.794, 1.437, 10.542], [7.902, 5.858, 9.603], [7.746, 10.481, 5.93], [3.649, 1.097, 5.745], [9.071, 6.394, 5.697], [5.26, 4.919, 10.086], [3.523, 4.755, 12.018], [9.815, 1.931, 7.43], [0.899, 1.515, 5.33], [5.485, 1.31, 13.299], [9.45, 4.824, 7.759], [9.256, 0.728, 8.369], [8.181, 7.773, 7.857], [7.981, 8.925, 5.491], [1.917, 6.508, 13.109], [7.797, 1.808, 12.151], [8.751, 1.072, 5.213], [3.358, 9.222, 11.469], [6.357, 7.82, 10.023], [1.031, 2.959, 9.728], [10.428, 1.089, 19.062], [7.062, 9.154, 24.358], [5.244, 7.952, 18.269], [8.812, 6.57, 23.259], [5.309, 1.318, 23.256], [3.498, 5.428, 20.613], [5.31, 6.568, 23.26], [6.834, 3.091, 14.94], [7.06, 5.498, 20.613], [7.993, 10.336, 15.087], [8.765, 2.211, 19.457], [10.464, 7.007, 18.975], [1.809, 10.449, 24.727], [1.868, 6.972, 16.702], [0.065, 5.162, 22.78], [1.841, 6.553, 21.194], [0.061, 9.157, 24.358], [1.81, 6.568, 23.263], [0.057, 10.411, 22.774], [1.832, 1.002, 21.153], [1.828, 5.105, 19.277], [3.558, 10.406, 22.772], [0.061, 3.905, 24.36], [7.062, 2.432, 22.968], [1.808, 2.755, 24.784], [5.305, 6.226, 21.164], [8.674, 7.964, 18.394], [6.965, 6.75, 19.037], [8.804, 6.291, 21.113], [8.812, 8.006, 24.786], [2.15, 2.857, 16.918], [5.31, 10.447, 24.729], [3.559, 10.31, 20.552], [0.062, 7.687, 22.968], [9.895, 3.864, 19.833], [3.889, 6.461, 18.878], [8.808, 10.448, 24.733], [7.722, 0.302, 16.937], [8.812, 1.319, 23.258], [3.561, 9.155, 24.357], [0.073, 10.305, 20.612], [1.81, 8.008, 24.787], [2.611, 0.244, 15.626], [5.214, 7.065, 16.383], [7.062, 10.405, 22.773], [3.56, 7.681, 22.971], [4.916, 8.946, 20.092], [3.433, 8.818, 17.927], [7.023, 1.183, 18.869], [3.67, 1.573, 16.812], [0.06, 2.439, 22.966], [5.396, 2.334, 19.458], [6.893, 9.035, 17.597], [7.062, 7.681, 22.969], [8.808, 5.197, 24.73], [2.072, 7.507, 18.634], [4.037, 3.615, 20.277], [9.113, 9.045, 20.071], [5.311, 2.755, 24.783], [3.557, 5.154, 22.777], [0.143, 5.61, 20.445], [7.053, 3.72, 19.679], [7.058, 5.155, 22.774], [3.56, 2.432, 22.969], [5.308, 5.196, 24.732], [3.559, 3.903, 24.36], [8.812, 2.756, 24.786], [1.808, 1.32, 23.255], [4.946, 3.142, 17.624], [5.311, 8.006, 24.783], [7.061, 3.903, 24.358], [1.81, 5.198, 24.739], [7.208, 4.401, 16.973], [3.454, 5.083, 16.651], [3.74, 1.063, 18.833], [1.736, 9.169, 19.959], [8.43, 6.576, 16.747], [1.151, 8.405, 14.062], [2.603, 1.693, 13.452], [8.956, 1.212, 21.152], [8.643, 2.253, 17.246], [1.764, 2.7, 19.428], [10.435, 6.334, 16.386], [0.107, 2.62, 16.67], [7.354, 7.969, 15.053], [0.808, 10.272, 16.766], [9.366, 9.539, 17.319], [5.848, 3.558, 12.178], [4.146, 2.685, 15.023], [7.004, 9.496, 20.695], [8.742, 1.839, 14.502], [5.076, 1.149, 21.1], [3.962, 8.863, 15.669]]}, "structure_after_r2SCAN": {"cell_angstrom": [10.5, 10.5, 30.0], "elements": "Si O Si Si Si O O O O Si O O Si O O O O O Si O O Si O O Si Si O Si O Si O O O O Si O O Si O Si O O O Si Si O Si Si Si O Si O O O Si O O O O O O O O Si O O O O O Si O O O Hf Hf Hf Hf Hf Hf O Hf O Hf O O O O O Hf Hf O O O O Hf O O O Hf O O O O O Hf O O O O Hf Hf Hf Hf O O O O O O O O Hf O Hf O O O Hf O O O O Hf O O O O Hf O Hf O O Hf O Sr Sr O O O Sr Sr O O Sr Ag Ag Sr Ag O O O Ag Ag O Ag", "tags": "111101100011101111100011001001100010010001111001001111000110010000110111121221211111212122211222211112121211212212112211112112211122112222221222111111111111111111111", "positions_angstrom": [[8.765, 8.662, 12.008], [9.392, 10.176, 11.931], [6.011, 7.789, 11.522], [2.334, 7.364, 9.533], [8.864, 7.868, 6.372], [10.268, 2.095, 11.829], [1.807, 6.225, 10.585], [5.533, 2.681, 6.709], [7.373, 4.471, 6.07], [2.384, 2.802, 8.925], [4.504, 8.114, 11.969], [9.316, 4.032, 10.372], [5.265, 5.005, 11.671], [10.433, 10.126, 8.6], [4.503, 10.176, 10.596], [8.79, 1.223, 9.81], [8.914, 8.107, 10.46], [3.264, 1.749, 9.764], [7.853, 7.468, 9.407], [9.747, 3.645, 5.421], [7.304, 3.575, 8.514], [9.928, 2.061, 5.801], [6.136, 6.29, 12.157], [2.72, 9.893, 12.755], [4.35, 5.27, 8.829], [6.373, 3.944, 7.22], [2.451, 8.706, 10.406], [0.784, 9.171, 7.588], [3.167, 4.187, 8.71], [2.161, 5.549, 12.064], [1.127, 4.224, 12.017], [6.188, 0.344, 5.691], [8.029, 0.079, 7.536], [1.421, 7.861, 8.274], [0.177, 3.443, 10.977], [2.064, 2.247, 7.462], [4.922, 0.519, 8.043], [6.152, 2.158, 11.858], [10.311, 8.581, 6.451], [8.949, 4.845, 6.202], [3.718, 6.763, 8.909], [9.39, 7.909, 13.231], [7.112, 8.729, 12.258], [8.511, 4.531, 9.06], [4.654, 0.916, 9.608], [1.906, 10.106, 6.905], [2.13, 1.106, 6.328], [9.008, 1.124, 11.403], [5.07, 1.144, 6.543], [5.334, 5.141, 7.561], [5.064, 2.25, 14.525], [4.947, 1.071, 15.692], [5.811, 1.81, 10.304], [7.862, 5.884, 9.575], [7.746, 10.481, 5.93], [3.649, 1.097, 5.745], [9.071, 6.394, 5.697], [5.281, 5.0, 10.074], [3.695, 4.926, 12.073], [9.815, 1.931, 7.43], [0.899, 1.515, 5.33], [5.152, 1.553, 12.975], [9.45, 4.824, 7.759], [9.256, 0.728, 8.369], [8.181, 7.773, 7.857], [7.981, 8.925, 5.491], [1.972, 6.368, 13.386], [7.688, 1.692, 12.106], [8.751, 1.072, 5.213], [3.483, 9.292, 11.506], [6.362, 7.896, 9.93], [1.013, 2.983, 9.7], [9.805, 1.364, 18.636], [6.446, 9.424, 23.947], [4.641, 8.112, 17.767], [8.196, 6.84, 22.848], [4.693, 1.588, 22.845], [2.877, 5.704, 20.212], [4.693, 6.837, 22.849], [6.195, 3.332, 14.765], [6.432, 5.75, 20.238], [7.336, 10.678, 14.744], [8.14, 2.514, 19.071], [9.903, 7.284, 18.589], [1.192, 10.719, 24.316], [1.149, 7.046, 16.33], [-0.552, 5.431, 22.369], [1.238, 6.869, 20.79], [-0.555, 9.427, 23.948], [1.193, 6.838, 22.852], [-0.559, 10.68, 22.364], [1.213, 1.259, 20.742], [1.189, 5.327, 18.969], [2.942, 10.676, 22.361], [-0.556, 4.174, 23.95], [6.445, 2.701, 22.558], [1.192, 3.025, 24.373], [4.688, 6.51, 20.75], [8.077, 8.17, 18.098], [6.346, 6.963, 18.631], [8.171, 6.578, 20.687], [8.195, 8.276, 24.375], [1.548, 3.263, 16.54], [4.693, 10.717, 24.318], [2.938, 10.584, 20.165], [-0.555, 7.957, 22.558], [9.257, 4.154, 19.45], [3.247, 6.713, 18.466], [8.192, 10.717, 24.322], [7.093, 0.54, 16.618], [8.195, 1.589, 22.847], [2.944, 9.424, 23.946], [-0.529, 10.586, 20.191], [1.194, 8.278, 24.376], [1.817, 0.621, 15.337], [4.867, 7.023, 16.012], [6.446, 10.674, 22.362], [2.943, 7.95, 22.56], [4.198, 9.204, 19.526], [2.871, 8.912, 17.141], [6.401, 1.443, 18.477], [2.988, 1.891, 16.461], [-0.556, 2.708, 22.555], [4.76, 2.607, 19.049], [6.262, 9.249, 17.171], [6.445, 7.951, 22.558], [8.191, 5.466, 24.319], [1.485, 7.757, 18.161], [3.436, 3.887, 19.88], [8.511, 9.304, 19.73], [4.694, 3.025, 24.372], [2.94, 5.424, 22.366], [-0.464, 5.901, 20.075], [6.408, 3.976, 19.296], [6.442, 5.425, 22.364], [2.943, 2.702, 22.558], [4.692, 5.466, 24.322], [2.943, 4.173, 23.949], [8.196, 3.025, 24.375], [1.191, 1.59, 22.844], [4.31, 3.386, 17.198], [4.694, 8.276, 24.372], [6.444, 4.172, 23.947], [1.194, 5.468, 24.328], [6.454, 4.87, 16.664], [2.893, 5.374, 15.889], [3.08, 1.329, 18.432], [1.161, 9.496, 19.392], [8.019, 6.809, 16.504], [1.013, 8.352, 14.312], [1.998, 1.625, 13.203], [8.366, 1.486, 20.734], [8.036, 2.548, 16.893], [1.144, 2.983, 19.068], [9.873, 5.732, 16.3], [-0.484, 2.958, 16.39], [7.082, 8.203, 14.848], [0.066, 10.61, 16.454], [8.695, 9.739, 16.947], [6.15, 3.746, 12.064], [3.53, 2.842, 14.565], [6.314, 9.767, 20.247], [8.266, 2.254, 14.425], [4.468, 1.404, 20.674], [3.896, 9.407, 15.128]]}, "run_times": ["melt and quench of 2 cells with the learned potential PET-MAD, 64 runs (165 atoms): 2,866 to 7,043 s each on 4 vCPUs (AMD EPYC, Intel Xeon).", "r²SCAN relaxation, 124 runs (165 atoms): 115 to 1,288 s each on 16 vCPUs (AMD EPYC, Intel Xeon).", "HSE06 single point, 4 runs (165 atoms): 513 to 999 s each on 16 vCPUs (AMD EPYC, Intel Xeon)."]}